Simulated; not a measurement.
{"formula": "C12H2F8N2S4", "space_group": "P2_1/c", "property": "Bader charges", "method": {"name": "r²SCAN+rVV10, with Bader's analysis of the density", "program": "our DFT code", "known_error": "In our tests on over 100 crystals, our DFT code's and VASP's mean charges of an element differed by 0.01 e in the median, and by about 0.3 e at most, in perchlorates, where our DFT code's match a calculation with all the electrons."}, "notes": ["Sites are numbered by element in the order of the structure's list, and are given only where an element's atoms differ by 0.05 e or more.", "A Bader charge is not an oxidation state: in a salt it's usually smaller, and in an alloy it also counts how the atoms share the space.", "Our own script averages the atoms' charges, and gives any maximum of the density on a bond between two like atoms of a non-metal or metalloid to those atoms.", "The remaining notes are on the crystal's structure and ground state.", "In a crystal of molecules, the gap in r²SCAN+rVV10 was typically 35 to 45% narrower than by G₀W₀ in our tests."], "values": {"mean_charges_e": {"C": 0.49, "H": 0.45, "N": -1.3, "S": 0.29, "F": -0.67}, "charges_of_unlike_sites_e": {"C1": 0.64, "C2": 0.67, "C3": 0.63, "C4": 0.62, "C5": -0.09, "C6": 0.48, "S1": 0.08, "S2": 0.5}, "mean_basin_volumes_Å3": {"C": 8.5, "H": 3.1, "N": 12.3, "S": 25.0, "F": 14.9}}, "structure": {"cell": {"a": 12.116, "b": 5.278, "c": 13.44, "beta": 124.53}, "sites": [["C", "4e", 0.1184, 0.1263, 0.3897], ["C", "4e", 0.1373, 0.2049, 0.977], ["C", "4e", 0.1856, 0.1631, 0.3355], ["C", "4e", 0.224, 0.0017, 0.0099], ["C", "4e", 0.2739, 0.1357, 0.8676], ["C", "4e", 0.2943, 0.5361, 0.4574], ["H", "4e", 0.4026, 0.7221, 0.9276], ["N", "4e", 0.3744, 0.7497, 0.9853], ["S", "4e", 0.3542, 0.0873, 0.7933], ["S", "4e", 0.4909, 0.6491, 0.1262], ["F", "4e", 0.0356, 0.5696, 0.8586], ["F", "4e", 0.0699, 0.2361, 0.0264], ["F", "4e", 0.1655, -0.0043, 0.2525], ["F", "4e", 0.2341, 0.6647, 0.5895]], "relaxed_in": "r²SCAN+rVV10", "starting_structure": "a measured one from the Crystallography Open Database"}, "ground_state": {"method": "r²SCAN+rVV10", "program": "our DFT code", "energy_above_hull_meV_per_atom": 314, "magnetic_order": "none"}, "notes_on_the_results": {"notes": ["The remaining notes are on the crystal's structure and ground state.", "Its volume ends 6% smaller than in the measured structure from which it began. The calculation leaves out thermal and zero-point expansion."]}, "run_times": {"this_property": ["Our DFT code, r²SCAN+rVV10 single point with Bader charges (56 atoms, 60 k-points): 33 s on 16 vCPUs (AMD EPYC)."]}}